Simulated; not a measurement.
{"formula": "PtF6", "space_group": "Pnma", "property": "plasma frequency and Fermi velocity", "method": {"name": "r²SCAN+rVV10", "program": "The DFT code and BoltzTraP2 26.3.1", "known_error": "In our tests on 28 metals, its plasma frequencies missed the measured ones by 13% in the median and were mostly too high, most of all in the magnets Fe and FeSn, at 1.7 and 2.6 times the measured."}, "notes": ["BoltzTraP2 interpolated the bands from 715 irreducible k-points. The sums over the Fermi surface are at 300 K, without spin–orbit coupling. The plasma frequency is Drude's, unscreened. All electrons are taken to have one mean free path λ, which isn't calculated. Correlations that make electrons heavier are left out.", "These are the figures of the magnetic order that is given, and can change much with that order.", "The remaining notes are on the crystal's structure and ground state.", "The crystal's molecules are separate and have unpaired electrons, so the run could miss a gap that needs those to stay on their own molecules, or the molecules to distort or pair up.", "The ground state's two gaps alone don't show whether spin–orbit coupling has inverted the bands.", "Without a U, r²SCAN+rVV10 can turn an insulating oxide or halide with moments into a metal.", "The magnetic orders were compared without spin–orbit coupling, which is strong on Pt, and can change which is lowest.", "r²SCAN+rVV10 can give a metal moments that are too large, or that the real one lacks, and can choose the wrong order."], "caution": "The crystal's structure or ground state is in some doubt; see the notes after the results.", "structure": {"cell": {"a": 8.978, "b": 8.291, "c": 4.78}, "sites": [["Pt", "4c", 0.1269, 0.25, 0.0857], ["F", "4c", 0.007, 0.25, 0.7678], ["F", "4c", 0.2468, 0.25, 0.4043], ["F", "8d", 0.0076, 0.0911, 0.2448], ["F", "8d", 0.2468, 0.0914, 0.9281]], "relaxed_in": "r²SCAN+rVV10", "starting_structure": "a calculated one from the Materials Project"}, "values": {"plasma_frequency_eV": 0.76, "rms_fermi_velocity_1e5_m_per_s": 0.54, "resistivity_times_mean_free_path_1e-16_ohm_m2": 50.4, "lowest_plasma_frequency_eV": 0.69, "highest_plasma_frequency_eV": 0.79, "resistivity_times_mean_free_path_along_best_axis_1e-16_ohm_m2": 47.1, "resistivity_times_mean_free_path_along_worst_axis_1e-16_ohm_m2": 58.4, "spin_polarisation_of_current_percent": -100}, "ground_state": {"method": "r²SCAN+rVV10", "program": "dft", "energy_above_hull_meV_per_atom": 0, "magnetic_order": "ferromagnetic"}, "notes_on_the_results": {"notes": ["The plasma frequency is 0.79 eV along c, 0.79 along a and 0.69 along b, with a root mean square of 0.76.", "The resistivity times λ is 47.1 × 10⁻¹⁶ Ω m² along c, 47.4 along a and 58.4 along b, with a harmonic mean of 50.4.", "The mean plasma frequency is 0.00 eV for the majority spin and 0.76 eV for the minority spin, which add in squares. In these sums the two spins have 0.00 and 0.95 states per eV and atom. With one relaxation time, the current's spin polarisation is 100%, in favour of the minority spin.", "The remaining notes are on the crystal's structure and ground state.", "By the formula's charges, its Pt has four 5d electrons, and in an octahedron spin–orbit coupling usually leaves such an ion with no moment (J = 0). So the real crystal may well have no moments on Pt, and no order of them. In our tests K₂OsBr₆ and Ba₂YIrO₆ kept their moments even with the coupling, though both are really non-magnetic (Warzanowski et al., doi:10.1103/PhysRevB.108.125120, 2023; and Hammerath et al., arXiv:1707.06027, 2017)."]}, "run_times": {"this_property": ["r²SCAN+rVV10 single point with band energies, 9 runs (28 atoms, 256 k-points, spin-polarised): from 29 s (bands at 52 k-points) to 2.9 min (bands at 320 k-points) on 16 vCPUs, summing to 13 min.", "BoltzTraP2, band interpolation and Boltzmann transport, 4 runs (28 atoms, 14 bands): from 3 s (52 irreducible k-points) to 6 s (715 irreducible k-points) on 4 vCPUs (AMD EPYC), summing to 15 s.", "Together these used 3.4 vCPU-hours."]}}